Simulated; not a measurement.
{"formula": "V2S3", "space_group": "P-1", "property": "magnetic moments under pressure", "method": {"name": "r²SCAN, from cells of slightly less and more volume with the shape and atoms relaxed, at 0 K", "program": "dft", "known_error": "In our tests of r²SCAN on three strongly magnetic metals, the net moment's fall with pressure was within 12% of the measured one in two of them, but three times too small in YFe₂, and in 29 crystals whose d ln m/d ln V was 1 or more, another meta-GGA found no magnetic order in half, and typically differed by a factor of two in the rest."}, "notes": ["r²SCAN can give V, Cr or Mn moments that are too large, or that the real metal lacks, and may then make it far too soft. In one test, on ten metals in which a third or more of the atoms were of those elements and had at least 1 μB, three bulk moduli were 24 to 43% below the measured ones, and the rest within 18%.", "The remaining notes are on the crystal's structure and ground state.", "Without a U, r²SCAN can turn an insulating sulfide or selenide with moments into a metal, as r²SCAN did GaV₄S₈ in our tests, though most such metals had no gap in HSE06 either.", "r²SCAN can give a metal moments that are too large, or that the real one lacks, and can choose the wrong order.", "r²SCAN's large moments on V made several metals' volumes over 5% too large in our tests."], "structure": {"cell": {"a": 5.798, "b": 5.912, "c": 6.598, "alpha": 64.79, "beta": 64.59, "gamma": 61.47}, "sites": [["V", "1a", 0, 0, 0], ["V", "1h", 0.5, 0.5, 0.5], ["V", "2i", 0.1763, 0.1893, 0.4833], ["S", "2i", 0.0875, 0.4107, 0.7523], ["S", "2i", 0.2372, 0.9107, 0.2653], ["S", "2i", 0.4064, 0.7589, 0.7469]], "relaxed_in": "r²SCAN", "starting_structure": "a calculated one from the Alexandria database"}, "values": {"log_moment_slope_with_log_volume": 0.85, "hydrostatic_bulk_modulus_GPa": 72.4}, "ground_state": {"method": "r²SCAN", "program": "dft", "energy_above_hull_meV_per_atom": 19, "magnetic_order": "antiferromagnetic"}, "notes_on_the_results": {"notes": ["With 2% less and more volume (steps of 0.02 in ln V), and the shape and atoms relaxed, in the same magnetic order, the pressure changes by +1.50 and −1.39 GPa, which is a bulk modulus of 72.4 GPa. Each 1% of volume changes a by 0.32%, b by 0.35% and c by 0.32%, and the angles too.", "The integral of the spin density's size, which is 0.83 μB per atom, changes by −1.76% when squeezed and by +1.63% when stretched, so d ln m/d ln V is 0.85.", "The remaining notes are on the crystal's structure and ground state.", "The crystal's relaxation began in space group P1 with 10 atoms in the primitive cell, and ended within 0.03 Å of the higher symmetry of space group P-1."]}, "run_times": {"this_property": ["r²SCAN relaxation in a fixed cell, 9 runs (20 atoms, 280 k-points, spin-polarised): from 70 s (2 steps) to 2.4 min (4 steps) on 16 vCPUs (AMD EPYC), summing to 18 min."]}}